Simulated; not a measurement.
{"formula": "Sc5AuIn4", "space_group": "P4/mmm", "property": "altermagnetism and spin splitting", "method": {"name": "r²SCAN", "program": "dft", "known_error": "Its classing of a given order agreed with a second analysis for all 137 antiferromagnets in our tests, so it is as sure as the calculated order and structure."}, "notes": ["The values leave out spin–orbit coupling.", "The remaining notes are on the crystal's structure and ground state.", "r²SCAN can give a metal moments that are too large, or that the real one lacks, and can choose the wrong order."], "caution": "The crystal's structure or ground state is in some doubt; see the notes after the results.", "values": {"is_altermagnet": false, "largest_spin_moment_within_a_sphere_μB": 0.38}, "structure": {"cell": {"a": 3.268, "c": 20.447}, "sites": [["Sc", "1a", 0, 0, 0], ["Sc", "2g", 0, 0, 0.208], ["Sc", "2g", 0, 0, 0.4143], ["Au", "1d", 0.5, 0.5, 0.5], ["In", "2h", 0.5, 0.5, 0.1041], ["In", "2h", 0.5, 0.5, 0.3112]], "relaxed_in": "r²SCAN", "starting_structure": "a calculated one from the Alexandria database"}, "ground_state": {"method": "r²SCAN", "program": "dft", "energy_above_hull_meV_per_atom": 23, "magnetic_order": "antiferromagnetic", "kind_of_order_is_decided_in_this_method": false}, "notes_on_the_results": {"notes": ["In the calculated order, spins are parallel out to 3.27 Å, and opposed in all of the Sc3–Sc3 pairs at 3.51 Å and in all of the Sc2–Sc3 pairs at 4.22 Å. An element's sites are numbered as they come in the structure. The real crystal's pattern can be another.", "It isn't an altermagnet, since a translation takes one spin's atoms to the other's, which makes the two spins' bands the same at every k-point. None of the orders that were searched is one.", "The remaining notes are on the crystal's structure and ground state.", "The magnetic order is undecided, since the lowest states are too close to rank with confidence."]}}